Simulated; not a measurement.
{"step": "SiH3Cl* → SiH2Cl* + H*", "covered_by": "F*, 21 in the cell, or 16.9 a nm²", "face": "tetragonal MoSi₂(112)", "about": "Part of a network of reactions for the thermal atomic layer deposition of MoSi2 on itself. The slab was cut from the crystal at rev-vdW-DF2's lattice (a = 3.215, c = 7.867 Å), and is 8.3 Å thick, with its lowest 57% of atoms held and Si outermost. In rev-vdW-DF2 it had the lowest surface energy of 19 endings of 9 low-index faces that aren't polar, each in its smallest cell, at chemical potentials midway between those of the film's equilibria with its two neighbouring solids. In rev-vdW-DF2's tests of this slab with Cl, CO and an adatom, a finer k-mesh than the energies' moved an energy of adsorption by up to 0.02 eV (1.8%), a wider cell (where the site was the same) by 0.03 eV (2.3%), and more held layers by 0.09 eV (7.4%), where the percentages are of those energies' mean size. Its outer atoms shift off their symmetric places, in patterns that lie within 0.02 eV a cell of one another. The film is taken to be this form of the crystal, though it may grow in another, or be amorphous.", "method": "Plane-wave PAW DFT in our DFT code. rev-vdW-DF2 made the structures and vibrations, from starts that learned potentials proposed, and r²SCAN+rVV10, optB88-vdW and RPBE are single points on those structures. optB88-vdW is close kin to rev-vdW-DF2, so their agreement shows little. RPBE has no dispersion, so it binds large fragments too weakly, to the slab and to each other. A star marks what is adsorbed. Energies are electronic, with no zero-point energy unless they say so. PET-MAD ran with D3 dispersion. The slab is Mo24Si60, with its lowest 48 atoms held, in a cell of 1.24 nm² by 25 Å, with a dipole correction. Its k-mesh is 2×2 shifted for structures and 3×3 for energies, which are extrapolated from a Gaussian smearing of 0.2 eV. Each energy had a search for lower electronic states. rev-vdW-DF2's also tested for a magnet, and the other methods have spin only where it found one. In a bond or a structure the slab's atoms are marked (s) and the layer's (l), and z is from the slab's highest atom under the layer alone. Atoms count as bonded within 1.22 times the sum of their covalent radii plus 0.1 Å, and hollows of different stacking aren't told apart. Wavenumbers are with the slab held still, so by the reduced mass the stretch of a bond to one of its atoms is too low, by up to about half where that atom is much the lighter. The layer is held still too, so the stretch of a heavy atom's bond to one of its light atoms can be several times too low. The layer's copies are spectators, and whatever the equation names is added to them. Every structure has that same count, which stay whole on the slab but are arranged anew, and its energy is taken against the layer alone, as its own search arranged it, which needn't be the lowest way. What is added can squeeze the spectators into the rest of a small cell, which can cost more than on a wide face at this coverage. Only a metal atom that is added, bare or in a complex, may bond to spectators, and not if one of its ligands is their like. Any other bond to one counts as another species, and so as another step. Whether such a layer would form, or last at a process's temperature, isn't tested here. Each reactant and product is at its lowest found, in a cell of its own with the whole layer. But SiH3Cl* was sought by landing the free molecule, so a lower form may lie behind a barrier. A path may pass through such a form, and the values still count from the given one.", "the_layer_alone_in_rev-vdW-DF2": {"copies_by_their_bonds": {"F to 1 Si": 11, "F to 2 Si": 6, "F to 1 Mo and 1 Si": 4}, "it_rebuilds_the_face": "It moves atoms of the slab by up to about 1.4 Å."}, "search": "The learned potential PET-MAD began 18 scans and 40 guesses with the bonds half made, tried tops in 112 further arrangements of the spectators, and refined the lowest. DFT tried 1 of its lowest paths, and a lower one may exist. Moves between sites, of the spectators too, are taken to be faster than the step.", "known_errors": ["Against 15 barriers of small molecules on Ru, Rh, Ir and NiAl, derived from measurements (three are those of functionals that match molecular beams, one of them RPBE), the mean absolute error was 0.41 eV (46% of the mean size) in rev-vdW-DF2, 0.50 (55%) in r²SCAN+rVV10, 0.35 (39%) in optB88-vdW and 0.16 (18%) in RPBE. On average rev-vdW-DF2 put the 7 from the gas 0.56 eV (77%) too low, the 5 splittings on the surface 0.29 eV (31%) too low and the 3 recombinations 0.28 eV (22%) too high. In rev-vdW-DF2, 29 differences between them of over 0.2 eV (0.87 on average) were 58% off, and 86% had the right sign. So rev-vdW-DF2 missed our pass mark (0.2 eV and 25%, with differences under 50% off and 85% right in sign). RPBE met it. Trends between faces are barely tested. No measured case had a halogen, a precursor or a large ligand, or was on Mo or a silicide.", "That check is of clean faces. Among spectators only two values were checked, water's binding among O on Ru and CO's barrier to burning among O on Rh (with 0.44 of a layer, against the measured 0.5), and the mean absolute error was 0.18 eV (20% of the mean size) in rev-vdW-DF2, 0.33 (37%) in r²SCAN+rVV10, 0.18 (21%) in optB88-vdW and 0.27 (30%) in RPBE. These are too few for a pass.", "A lower arrangement may exist. A fragment that is no step's reactant has seldom had such a start.", "Of 161 random states and tops on covered faces, a search twice as long from another seed found one lower by over 0.1 eV for 29 (18%), by 1.12 eV at most, and only a higher one for 25. It found one for 1 of the 2 that had none.", "In 14 random cases with no spin in the narrower cells, VASP's r²SCAN+rVV10 gave the saddles' heights over their two ends within 0.008 eV of this program's on average (1.0% of their mean size), and 0.04 eV at worst."], "outcome": "The top is a saddle that was converged on DFT's forces, with a negative curvature along its mode. DFT relaxations from its two sides gave the structures before and after it. Those could stop at 0.05 eV/Å, so either may be a shelf and no true minimum.", "top_above_the_reactants_eV": {"covered": {"rev-vdW-DF2": 1.84, "r²SCAN+rVV10": 1.66, "optB88-vdW": 1.85, "RPBE": 2.52, "range": "0.86 eV, 44% of their mean size (0.19 eV without RPBE)"}, "clean": {"rev-vdW-DF2": 0.33, "r²SCAN+rVV10": 0.36, "optB88-vdW": 0.41, "RPBE": 0.34}}, "top_above_the_free_molecule_eV": {"covered": {"rev-vdW-DF2": 1.52, "r²SCAN+rVV10": 1.3, "optB88-vdW": 1.41, "RPBE": 2.67, "range": "1.37 eV, 79% of their mean size (0.22 eV without RPBE)", "signs": "agree"}, "clean": {"rev-vdW-DF2": -0.01, "r²SCAN+rVV10": 0.01, "optB88-vdW": 0.01, "RPBE": 0.48}}, "top_above_the_products_eV": {"covered": {"rev-vdW-DF2": 0.81, "r²SCAN+rVV10": 0.73, "optB88-vdW": 0.86, "RPBE": 1.22, "range": "0.49 eV, 54% of their mean size (0.13 eV without RPBE)"}, "clean": {"rev-vdW-DF2": 1.41, "r²SCAN+rVV10": 1.6, "optB88-vdW": 1.49, "RPBE": 1.44}}, "reaction_energy_eV": {"covered": {"rev-vdW-DF2": 1.03, "r²SCAN+rVV10": 0.94, "optB88-vdW": 0.99, "RPBE": 1.31, "range": "0.37 eV, 35% of their mean size (0.09 eV without RPBE)", "signs": "agree"}, "clean": {"rev-vdW-DF2": -1.08, "r²SCAN+rVV10": -1.24, "optB88-vdW": -1.08, "RPBE": -1.09}}, "rise_of_the_top_from_the_clean_face_eV": {"rev-vdW-DF2": 1.53, "r²SCAN+rVV10": 1.29, "optB88-vdW": 1.4, "RPBE": 2.19, "range": "0.90 eV, 56% of their mean size (0.24 eV without RPBE)", "signs": "agree"}, "rates": {"about": "By transition-state theory, at kT/h over the highest in free energy of the top and the two sides, with no tunnelling, diffusion or count of equivalent paths. Where two fragments meet, a constant is per site, and is to be multiplied by both coverages. The adsorbate's atoms vibrate harmonically on a rigid slab, with imaginary modes and those under 50 cm⁻¹ raised to that, which understates the entropy of what is loosely bound. They leave out the layer's own vibrations and the entropy of its arrangements.", "°C": [200, 300, 400], "forward": {"rev-vdW-DF2_zero_point_change_to_the_top_eV": -0.04, "rev-vdW-DF2_prefactor_over_the_top_at_300_°C_per_s": "1.5e+11", "log10_rate_constant_per_s": {"rev-vdW-DF2": [-8.0, -4.7, -2.3], "r²SCAN+rVV10": [-6.1, -3.1, -1.0], "optB88-vdW": [-8.1, -4.8, -2.4], "RPBE": [-15.3, -10.7, -7.4], "range": [9.2, 7.6, 6.4], "range_without_RPBE": [2.0, 1.7, 1.4]}}, "backward": {"rev-vdW-DF2_zero_point_change_to_the_top_eV": -0.04, "rev-vdW-DF2_prefactor_over_the_top_at_300_°C_per_s": "4.2e+12", "log10_rate_constant_per_s": {"rev-vdW-DF2": [4.3, 5.8, 6.9], "r²SCAN+rVV10": [5.2, 6.6, 7.5], "optB88-vdW": [3.8, 5.4, 6.5], "RPBE": [0.0, 2.3, 3.8], "range": [5.2, 4.3, 3.7], "range_without_RPBE": [1.4, 1.2, 1.0]}}, "from_the_gas": {"about": "Of an ideal gas that is trapped at every collision, and then either leaves or takes this step, on 15 sites a nm². It assumes a free way to where the path begins, which may be a ready hole in the layer, so the real chance may be orders of magnitude lower.", "collisions_per_site_and_s_at_10_Pa": [9900.0, 9000.0, 8300.0], "log10_chance_per_collision_if_the_way_in_is_free": {"rev-vdW-DF2": [-20.2, -17.2, -15.1], "r²SCAN+rVV10": [-17.8, -15.3, -13.4], "optB88-vdW": [-19.0, -16.2, -14.3], "RPBE": [-32.4, -27.3, -23.7], "range": [14.6, 12.0, 10.3], "range_without_RPBE": [2.4, 1.9, 1.7]}}}, "in_rev-vdW-DF2": {"apart": {"SiH3Cl*": "it lies clear of the slab", "H*": "H to 1 Mo and 1 Si", "SiH2Cl*": "Si to 1 Si"}, "along_the_path": {"before": {"eV_against_the_top_on_the_structures_mesh": -1.45, "parting_Si1–H2_Å": 1.5, "bonded": "no bond to the slab"}, "top": {"eV_against_the_top_on_the_structures_mesh": 0.0, "parting_Si1–H2_Å": 2.16, "bonded": "Si to 1 Si; H to 1 Si"}, "after": {"eV_against_the_top_on_the_structures_mesh": -0.26, "parting_Si1–H2_Å": 3.01, "bonded": "Si to 1 Si; H to 1 Mo and 1 Si"}}, "at_the_top": {"bonds_to_the_slab_Å": {"Si1–Si(s)": [2.67], "H2–Si(s)": [1.55]}, "own_bonds_Å": {"Si1–H3": 1.48, "Si1–H4": 1.48, "Si1–Cl5": 2.05}, "bader_charge_e": -0.2, "bader_charges_e": {"Si1": 2.23, "H2": -0.57, "H3": -0.57, "H4": -0.6, "Cl5": -0.7}, "work_function_eV": {"the_layer_alone": 6.63, "with_it": 6.17}, "wavenumbers_cm-1": "650i 75 94 113 153 194 434 536 591 705 783 905 1946 2185 2231", "to_the_nearest_spectators_Å": ["H2–F(l) 2.10", "H2–F(l) 2.22", "Si1–F(l) 2.74"], "structure_Å": "Si1 0.00 0.00 1.70; H2 -0.84 -0.34 -0.26; H3 1.18 0.70 2.26; H4 -1.29 0.70 1.82; Cl5 -0.26 -1.80 2.64; Si(s) 0.54 -0.06 -0.92; F(l) -2.88 0.11 -0.19; F(l) -2.10 -2.14 0.02; F(l) -0.15 2.60 0.83"}}, "notes": ["The two faces' tops are bound in unlike ways, so their difference includes a change of path.", "In RPBE the reactant lies above the free molecule at this structure, so barriers and rates from that state mean little there."], "doubts": ["Some of these results are doubtful; see the notes after them."], "notes_on_the_results": {"doubts": ["SiH3Cl*, with the layer, moves an atom of the slab by about 1.36 Å, so it doesn't simply lie on the face as that was cut.", "H*, with the layer, moves an atom of the slab by about 1.49 Å, so it doesn't simply lie on the face as that was cut.", "SiH2Cl*, with the layer, moves an atom of the slab by about 1.47 Å, so it doesn't simply lie on the face as that was cut.", "In rev-vdW-DF2 1 of 5 starts of SiH2Cl* on the clean face didn't stay as they were. The lowest of those became SiHCl* + H*, 0.42 eV below the given state, which may be short-lived.", "The top, with the layer, moves an atom of the slab by about 1.17 Å, so it doesn't simply lie on the face as that was cut."]}, "run_times": ["a search for a fragment's layers with the learned potential PET-MAD (113 atoms): 2,383 s on 16 vCPUs (AMD EPYC).", "anneals by molecular dynamics, and relaxations with a learned potential, and not DFT (105 atoms): 128 s on one shared H100.", "relaxations with a learned potential, and not DFT (105 atoms): 2 s on one shared H100.", "rev-vdW-DF2 relaxation of a slab in our DFT code, 5 runs (105 atoms): 60 to 146 s each on 16 vCPUs (AMD EPYC, Intel Xeon).", "rev-vdW-DF2 single point on a slab in our DFT code, with a search for lower electronic states, 3 runs (105 to 110 atoms): 41 to 194 s each on 16 vCPUs (AMD EPYC).", "a search for a fragment's poses with the learned potential PET-MAD (89 atoms): 198 s on 16 vCPUs (AMD EPYC).", "a search for a step's saddles with the learned potential PET-MAD, 2 runs (89 to 110 atoms): 973 to 2,648 s each on 16 vCPUs (AMD EPYC).", "a search for a fragment's poses among spectators with the learned potential PET-MAD (110 atoms): 1,354 s on 16 vCPUs (Intel Xeon).", "rev-vdW-DF2 search for a saddle and its ends in our DFT code, with the learned potential PET-MAD choosing the steps (110 atoms): 374 s on 16 vCPUs (AMD EPYC).", "r²SCAN+rVV10 single point on a slab in our DFT code, with a search for lower electronic states, 2 runs (105 to 110 atoms): 104 to 205 s each on 16 vCPUs (AMD EPYC, Intel Xeon).", "optB88-vdW single point on a slab in our DFT code, with a search for lower electronic states, 2 runs (105 to 110 atoms): 36 to 127 s each on 16 vCPUs (AMD EPYC, Intel Xeon).", "RPBE single point on a slab in our DFT code, with a search for lower electronic states, 2 runs (105 to 110 atoms): 29 to 39 s each on 16 vCPUs (AMD EPYC).", "rev-vdW-DF2 force constants of an adsorbate by finite differences in our DFT code (110 atoms): 319 s on 16 vCPUs (AMD EPYC)."]}